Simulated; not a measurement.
{"series": "Monolayers with As on the site of a cation", "what_changes": "the host", "about": "These values are gathered from the members' own records, and the series may have further members that aren't given here. A pair of members is compared in the methods that have both. The methods disagree on it if two put it in opposite orders, each by more than any stated margin, and it's otherwise too close to tell if one is within that margin. Signs are counted likewise. A percentage is null where the mean size is within the margin. Agreement between methods doesn't show that they're right.", "quantities": [{"quantity": "the neutral defect's formation energy, with every element from its own phase, in eV", "methods_and_checks": ["Plane-wave DFT, of single defects or pairs in free-standing monolayers, in cells of 72 to 252 sites at Γ, with no spin–orbit coupling. Each charge's lowest shape and spin was searched for, and charged cells are corrected to a lone defect. HSE06, r²SCAN+rVV10 and rev-vdW-DF2 are relaxed on their own lattices. The screened hybrid, whose exact exchange follows the sheet's screening, is a single point on HSE06's structure. X_Y is X on a site of Y, v a vacancy, ad an adatom and i an interstitial. The levels missed their lab check, by about 15% of the gap against 12 that were measured on substrates, and ordered those no better than chance. HSE06's type of doping was right in 24 of 26 cases. No formation energy was checked against a measurement."], "members": [{"member": "As_Mo in MoS₂", "HSE06": 6.15, "r²SCAN+rVV10": 5.79, "rev-vdW-DF2": 5.53}, {"member": "As_W in WS₂", "HSE06": 6.0, "r²SCAN+rVV10": 5.63, "rev-vdW-DF2": 5.38}, {"member": "As_W in WSe₂", "HSE06": 4.81, "r²SCAN+rVV10": 4.44, "rev-vdW-DF2": 4.21}, {"member": "As_Mo in MoSe₂", "HSE06": 5.19, "r²SCAN+rVV10": 4.83, "rev-vdW-DF2": 4.59}, {"member": "As_Mo in MoTe₂", "HSE06": 3.47, "r²SCAN+rVV10": 3.22, "rev-vdW-DF2": 3.06}, {"member": "As_B in h-BN", "note": "The defect bends or strains the whole cell, so its energies depend on the cell's size, and a substrate would change them.", "HSE06": 4.04, "r²SCAN+rVV10": 4.05, "rev-vdW-DF2": 3.98}, {"member": "As_In in InSe", "HSE06": 2.26, "r²SCAN+rVV10": 2.35, "rev-vdW-DF2": 1.82}, {"member": "As_Pt in PtSe₂", "note": "Its reservoir is a metal that HSE06 suits poorly. The defect overlaps its images, so this value depends on the cell's size. In r²SCAN+rVV10 it moves by +0.17 eV from Γ to the zone's boundary.", "HSE06": 1.52, "r²SCAN+rVV10": 1.08, "rev-vdW-DF2": 0.93}, {"member": "As_Sn in SnS₂", "HSE06": 2.0, "r²SCAN+rVV10": 2.01, "rev-vdW-DF2": 1.65}, {"member": "As_Sn in SnSe₂", "HSE06": 1.67, "r²SCAN+rVV10": 1.66, "rev-vdW-DF2": 1.35}, {"member": "As_Ga in GaSe", "HSE06": 2.41, "r²SCAN+rVV10": 2.46, "rev-vdW-DF2": 2.2}, {"member": "As_Ga in GaS", "HSE06": 2.76, "r²SCAN+rVV10": 2.81, "rev-vdW-DF2": 2.49}, {"member": "As_Ga in GaTe", "HSE06": 1.83, "r²SCAN+rVV10": 1.82, "rev-vdW-DF2": 1.63}, {"member": "As_Sn in SnO", "note": "At the charge 0, r²SCAN+rVV10 has another shape or spin than HSE06, and rev-vdW-DF2 starts from that.", "HSE06": 1.75, "r²SCAN+rVV10": 2.09, "rev-vdW-DF2": 2.02}, {"member": "As_Sn in SnS", "HSE06": 1.56, "r²SCAN+rVV10": 1.66, "rev-vdW-DF2": 1.67}, {"member": "As_Sn in SnSe", "HSE06": 1.51, "r²SCAN+rVV10": 1.56, "rev-vdW-DF2": 1.55}, {"member": "As_Ge in GeS", "note": "At the charge 0, r²SCAN+rVV10 has another shape or spin than HSE06, and rev-vdW-DF2 starts from that.", "HSE06": 1.33, "r²SCAN+rVV10": 1.31, "rev-vdW-DF2": 1.37}, {"member": "As_Ge in GeSe", "HSE06": 1.18, "r²SCAN+rVV10": 1.15, "rev-vdW-DF2": 1.22}], "agreement": {"margin": 0.1, "all methods": {"on_each_member's_sign": {"agree": 18, "disagree": 0}, "on_each_pair's_order": {"agree": 136, "disagree": 6, "too_close_to_tell": 11}}, "r²SCAN+rVV10 against HSE06": {"on_each_member's_sign": {"agree": 18, "disagree": 0}, "on_each_pair's_order": {"agree": 143, "disagree": 1, "too_close_to_tell": 9}, "mean_difference": -0.0844, "mean_absolute_difference_as_percent_of_the_mean_size": 5.7, "mean_absolute_difference_in_changes_between_members_as_percent_of_their_mean_size": 13.1}, "rev-vdW-DF2 against HSE06": {"on_each_member's_sign": {"agree": 18, "disagree": 0}, "on_each_pair's_order": {"agree": 136, "disagree": 6, "too_close_to_tell": 11}, "mean_difference": -0.266, "mean_absolute_difference_as_percent_of_the_mean_size": 11.3, "mean_absolute_difference_in_changes_between_members_as_percent_of_their_mean_size": 18.3}}}, {"quantity": "the (+1/0) level, in eV above the middle of each method's own gap", "methods_and_checks": ["Plane-wave DFT, of single defects or pairs in free-standing monolayers, in cells of 72 to 252 sites at Γ, with no spin–orbit coupling. Each charge's lowest shape and spin was searched for, and charged cells are corrected to a lone defect. HSE06, r²SCAN+rVV10 and rev-vdW-DF2 are relaxed on their own lattices. The screened hybrid, whose exact exchange follows the sheet's screening, is a single point on HSE06's structure. X_Y is X on a site of Y, v a vacancy, ad an adatom and i an interstitial. The levels missed their lab check, by about 15% of the gap against 12 that were measured on substrates, and ordered those no better than chance. HSE06's type of doping was right in 24 of 26 cases. No formation energy was checked against a measurement."], "members": [{"member": "As_Mo in MoS₂", "note": "HSE06's gap is 2.22 eV.", "HSE06": -0.85, "screened hybrid": -0.83, "r²SCAN+rVV10": -0.84, "rev-vdW-DF2": -0.86}, {"member": "As_W in WS₂", "note": "HSE06's gap is 2.36 eV.", "HSE06": -1.02, "screened hybrid": -0.99, "r²SCAN+rVV10": -0.95, "rev-vdW-DF2": -0.94}, {"member": "As_W in WSe₂", "note": "HSE06's gap is 2.08 eV.", "HSE06": -0.91, "screened hybrid": -0.88, "r²SCAN+rVV10": -0.85, "rev-vdW-DF2": -0.83}, {"member": "As_Mo in MoSe₂", "note": "HSE06's gap is 1.98 eV.", "HSE06": -0.73, "screened hybrid": -0.75, "r²SCAN+rVV10": -0.73, "rev-vdW-DF2": -0.76}, {"member": "As_Mo in MoTe₂", "note": "HSE06's gap is 1.57 eV.", "HSE06": -0.59, "screened hybrid": -0.52, "r²SCAN+rVV10": -0.53, "rev-vdW-DF2": -0.57}, {"member": "As_B in h-BN", "note": "HSE06's gap is 5.67 eV.", "HSE06": -3.27, "screened hybrid": -3.11}, {"member": "As_In in InSe", "note": "HSE06's gap is 2.27 eV.", "HSE06": -0.44, "screened hybrid": -0.45, "r²SCAN+rVV10": -0.49, "rev-vdW-DF2": -0.41}, {"member": "As_Pt in PtSe₂", "note": "HSE06's gap is 1.98 eV.", "HSE06": -0.26, "screened hybrid": -0.24, "r²SCAN+rVV10": -0.27, "rev-vdW-DF2": -0.32}, {"member": "As_Sn in SnS₂", "note": "HSE06's gap is 2.52 eV.", "HSE06": -0.32, "screened hybrid": -0.37, "r²SCAN+rVV10": -0.46, "rev-vdW-DF2": -0.49}, {"member": "As_Sn in SnSe₂", "note": "HSE06's gap is 1.52 eV. At the charge +1, r²SCAN+rVV10 has another shape or spin than HSE06, and rev-vdW-DF2 starts from that.", "HSE06": -0.28, "screened hybrid": -0.49, "r²SCAN+rVV10": -0.59, "rev-vdW-DF2": -0.59}, {"member": "As_Ga in GaSe", "note": "HSE06's gap is 2.85 eV.", "HSE06": -0.77, "screened hybrid": -0.79, "r²SCAN+rVV10": -0.83, "rev-vdW-DF2": -0.54}, {"member": "As_Ga in GaS", "note": "HSE06's gap is 3.24 eV.", "HSE06": -0.81, "screened hybrid": -0.8, "r²SCAN+rVV10": -0.83, "rev-vdW-DF2": -0.83}, {"member": "As_Ga in GaTe", "note": "HSE06's gap is 2.17 eV.", "HSE06": -0.7, "screened hybrid": -0.7, "r²SCAN+rVV10": -0.68, "rev-vdW-DF2": -0.53}, {"member": "As_Sn in SnO", "note": "HSE06's gap is 3.99 eV. At the charge 0, r²SCAN+rVV10 has another shape or spin than HSE06, and rev-vdW-DF2 starts from that.", "HSE06": 0.27, "screened hybrid": 0.18, "r²SCAN+rVV10": 0.18, "rev-vdW-DF2": 0.32}, {"member": "As_Sn in SnS", "note": "HSE06's gap is 2.23 eV. In HSE06 the charge 0 is never the lowest (negative U).", "HSE06": 0.35, "screened hybrid": 0.25, "r²SCAN+rVV10": 0.21, "rev-vdW-DF2": 0.31}, {"member": "As_Sn in SnSe", "note": "HSE06's gap is 1.60 eV. In HSE06 the charge 0 is never the lowest (negative U).", "HSE06": 0.2, "screened hybrid": 0.12, "r²SCAN+rVV10": 0.13, "rev-vdW-DF2": 0.18}, {"member": "As_Ge in GeS", "note": "HSE06's gap is 2.46 eV. At the charge 0, r²SCAN+rVV10 has another shape or spin than HSE06, and rev-vdW-DF2 starts from that.", "HSE06": 0.12, "screened hybrid": 0.03, "r²SCAN+rVV10": -0.01, "rev-vdW-DF2": 0.12}, {"member": "As_Ge in GeSe", "note": "HSE06's gap is 1.91 eV. In HSE06 the charge 0 is never the lowest (negative U).", "HSE06": 0.05, "screened hybrid": -0.03, "r²SCAN+rVV10": -0.05, "rev-vdW-DF2": 0.0}], "agreement": {"margin": 0.1, "all methods": {"on_each_member's_sign": {"agree": 16, "disagree": 0, "too_close_to_tell": 2}, "on_each_pair's_order": {"agree": 118, "disagree": 1, "too_close_to_tell": 34}}, "screened hybrid against HSE06": {"on_each_member's_sign": {"agree": 16, "disagree": 0, "too_close_to_tell": 2}, "on_each_pair's_order": {"agree": 130, "disagree": 0, "too_close_to_tell": 23}, "mean_difference": -0.0228, "mean_absolute_difference_as_percent_of_the_mean_size": 9.1, "mean_absolute_difference_in_changes_between_members_as_percent_of_their_mean_size": 11.3}, "r²SCAN+rVV10 against HSE06": {"on_each_member's_sign": {"agree": 15, "disagree": 0, "too_close_to_tell": 2}, "on_each_pair's_order": {"agree": 111, "disagree": 0, "too_close_to_tell": 25}, "mean_difference": -0.0529, "mean_absolute_difference_as_percent_of_the_mean_size": 15.5, "mean_absolute_difference_in_changes_between_members_as_percent_of_their_mean_size": 20.2}, "rev-vdW-DF2 against HSE06": {"on_each_member's_sign": {"agree": 16, "disagree": 0, "too_close_to_tell": 1}, "on_each_pair's_order": {"agree": 106, "disagree": 1, "too_close_to_tell": 29}, "mean_difference": -0.00294, "mean_absolute_difference_as_percent_of_the_mean_size": 15.8, "mean_absolute_difference_in_changes_between_members_as_percent_of_their_mean_size": 24.5}}}, {"quantity": "the (0/-1) level, in eV above the middle of each method's own gap", "methods_and_checks": ["Plane-wave DFT, of single defects or pairs in free-standing monolayers, in cells of 72 to 252 sites at Γ, with no spin–orbit coupling. Each charge's lowest shape and spin was searched for, and charged cells are corrected to a lone defect. HSE06, r²SCAN+rVV10 and rev-vdW-DF2 are relaxed on their own lattices. The screened hybrid, whose exact exchange follows the sheet's screening, is a single point on HSE06's structure. X_Y is X on a site of Y, v a vacancy, ad an adatom and i an interstitial. The levels missed their lab check, by about 15% of the gap against 12 that were measured on substrates, and ordered those no better than chance. HSE06's type of doping was right in 24 of 26 cases. No formation energy was checked against a measurement."], "members": [{"member": "As_Mo in MoS₂", "note": "HSE06's gap is 2.22 eV.", "HSE06": -0.01, "screened hybrid": 0.04, "r²SCAN+rVV10": 0.03, "rev-vdW-DF2": 0.0}, {"member": "As_W in WS₂", "note": "HSE06's gap is 2.36 eV.", "HSE06": 0.06, "screened hybrid": 0.08, "r²SCAN+rVV10": 0.07, "rev-vdW-DF2": 0.01}, {"member": "As_W in WSe₂", "note": "HSE06's gap is 2.08 eV.", "HSE06": 0.08, "screened hybrid": 0.09, "r²SCAN+rVV10": 0.08, "rev-vdW-DF2": 0.02}, {"member": "As_Mo in MoSe₂", "note": "HSE06's gap is 1.98 eV. At the charge -1, r²SCAN+rVV10 has another shape or spin than HSE06, and rev-vdW-DF2 starts from that.", "HSE06": 0.06, "screened hybrid": 0.14, "r²SCAN+rVV10": 0.11, "rev-vdW-DF2": 0.03}, {"member": "As_Mo in MoTe₂", "note": "HSE06's gap is 1.57 eV.", "HSE06": 0.13, "screened hybrid": 0.15, "r²SCAN+rVV10": 0.14, "rev-vdW-DF2": 0.07}, {"member": "As_B in h-BN", "note": "No such level was found in or near the gap."}, {"member": "As_In in InSe", "note": "HSE06's gap is 2.27 eV.", "HSE06": 1.18, "screened hybrid": 1.11, "r²SCAN+rVV10": 1.03, "rev-vdW-DF2": 1.29}, {"member": "As_Pt in PtSe₂", "note": "HSE06's gap is 1.98 eV.", "HSE06": 0.71, "screened hybrid": 0.76, "r²SCAN+rVV10": 0.72, "rev-vdW-DF2": 0.63}, {"member": "As_Sn in SnS₂", "note": "HSE06's gap is 2.52 eV.", "HSE06": 0.33, "screened hybrid": 0.34, "r²SCAN+rVV10": 0.29, "rev-vdW-DF2": 0.22}, {"member": "As_Sn in SnSe₂", "note": "HSE06's gap is 1.52 eV.", "HSE06": 0.13, "screened hybrid": 0.14, "r²SCAN+rVV10": 0.1, "rev-vdW-DF2": 0.05}, {"member": "As_Ga in GaSe", "note": "HSE06's gap is 2.85 eV.", "HSE06": 0.93, "screened hybrid": 0.88, "r²SCAN+rVV10": 0.75, "rev-vdW-DF2": 0.93}, {"member": "As_Ga in GaS", "note": "HSE06's gap is 3.24 eV.", "HSE06": 0.99, "screened hybrid": 0.93, "r²SCAN+rVV10": 0.85, "rev-vdW-DF2": 0.91}, {"member": "As_Ga in GaTe", "note": "HSE06's gap is 2.17 eV.", "HSE06": 0.96, "screened hybrid": 0.9, "r²SCAN+rVV10": 0.88, "rev-vdW-DF2": 0.93}, {"member": "As_Sn in SnO", "note": "HSE06's gap is 3.99 eV. At the charge 0, r²SCAN+rVV10 has another shape or spin than HSE06, and rev-vdW-DF2 starts from that. At the charge -1, r²SCAN+rVV10 has another shape or spin than HSE06, and rev-vdW-DF2 starts from that.", "HSE06": 0.68, "screened hybrid": 0.74, "r²SCAN+rVV10": 0.65, "rev-vdW-DF2": 0.62}, {"member": "As_Sn in SnS", "note": "HSE06's gap is 2.23 eV. In HSE06 the charge 0 is never the lowest (negative U).", "HSE06": 0.18, "screened hybrid": 0.2, "r²SCAN+rVV10": 0.12, "rev-vdW-DF2": 0.21}, {"member": "As_Sn in SnSe", "note": "HSE06's gap is 1.60 eV. In HSE06 the charge 0 is never the lowest (negative U).", "HSE06": -0.11, "screened hybrid": -0.16, "r²SCAN+rVV10": -0.12, "rev-vdW-DF2": 0.02}, {"member": "As_Ge in GeS", "note": "HSE06's gap is 2.46 eV. At the charge 0, r²SCAN+rVV10 has another shape or spin than HSE06, and rev-vdW-DF2 starts from that.", "HSE06": 0.28, "screened hybrid": 0.31, "r²SCAN+rVV10": 0.34, "rev-vdW-DF2": 0.32}, {"member": "As_Ge in GeSe", "note": "HSE06's gap is 1.91 eV. In HSE06 the charge 0 is never the lowest (negative U).", "HSE06": -0.16, "screened hybrid": -0.12, "r²SCAN+rVV10": -0.05, "rev-vdW-DF2": -0.05}], "agreement": {"margin": 0.1, "all methods": {"on_each_member's_sign": {"agree": 9, "disagree": 0, "too_close_to_tell": 8}, "on_each_pair's_order": {"agree": 94, "disagree": 0, "too_close_to_tell": 42}}, "screened hybrid against HSE06": {"on_each_member's_sign": {"agree": 13, "disagree": 0, "too_close_to_tell": 4}, "on_each_pair's_order": {"agree": 110, "disagree": 0, "too_close_to_tell": 26}, "mean_difference": 0.00647, "mean_absolute_difference_as_percent_of_the_mean_size": 9.9, "mean_absolute_difference_in_changes_between_members_as_percent_of_their_mean_size": 10.9}, "r²SCAN+rVV10 against HSE06": {"on_each_member's_sign": {"agree": 11, "disagree": 0, "too_close_to_tell": 6}, "on_each_pair's_order": {"agree": 105, "disagree": 0, "too_close_to_tell": 31}, "mean_difference": -0.0253, "mean_absolute_difference_as_percent_of_the_mean_size": 14.5, "mean_absolute_difference_in_changes_between_members_as_percent_of_their_mean_size": 18.1}, "rev-vdW-DF2 against HSE06": {"on_each_member's_sign": {"agree": 9, "disagree": 0, "too_close_to_tell": 8}, "on_each_pair's_order": {"agree": 99, "disagree": 0, "too_close_to_tell": 37}, "mean_difference": -0.0124, "mean_absolute_difference_as_percent_of_the_mean_size": 15.3, "mean_absolute_difference_in_changes_between_members_as_percent_of_their_mean_size": 17.0}}}]}